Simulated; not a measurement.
{"defect": "a dangling bond on Si, backed by two Si and one O", "passivant": "H", "place": "0.5 Å into the Si from interface 4, the lower (001) face of Si under SiO₂", "stack": "Al-doped HfO₂/SiO₂ on Si(001)", "series": ["one dangling bond's passivants (at H116, a dangling bond on Si, backed by two Si and one O) in a stack of Al-doped HfO₂/SiO₂ on Si(001), by the passivant", "H on the dangling bonds in a stack of Al-doped HfO₂/SiO₂ on Si(001)"], "model": "The clean cell has 290 atoms and is 10.9 × 10.9 Å in the plane. It repeats 16 Å of Si, 6 Å of amorphous SiO₂, 11 Å of amorphous HfO₂ and 5 Å of amorphous SiO₂, with no vacuum. The cell is a periodic stack of 16 Å of Si(001), at its own r²SCAN lattice in the plane, and 11 Å of amorphous HfO₂, of about 9.2 g/cm³, with 6 Å of amorphous SiO₂ between them on each side. Two Al atoms (1.7×10¹⁴ cm⁻²) lie at each interface of the SiO₂ with the HfO₂, as a dipole layer. The channel's two faces have 24 Si–O and 4 Si–H bonds, and 2 Si–Si between their own atoms. The film has just enough oxygen to close every shell. The learned potentials NEP89 and PET-MAD melted the film and cooled it over about 160 ps, with restraints that kept the faces' chosen bonds, the layers and a small dipole, and kept it from crystallising. It was chosen from several such quenches for a clean gap and a weak field in the channel, in r²SCAN. r²SCAN made and undid 24 defects in it, to let it settle, and relaxed its atoms and its period. A real interface has many local structures, and this is only one model.", "method": "Plane-wave PAW DFT in our DFT code, with waves that fade out about a cutoff of 510 eV and end at 561, the one k-point (¼, ¼, ¼) and 0.01 eV of Gaussian smearing. The meta-GGA r²SCAN and the screened hybrid HSE06 each relaxed all the atoms, at a fixed lattice. The learned potential PET-MAD, which knows no charge, relaxed 10 starts of the bare defect and 12 with the passivant, and proposed their forms. Rough neutral single points, and then the relaxed states' orbitals, suggested which charges could be stable with the Fermi level between about -1.6 and 2.7 eV on HSE06's scale below. No charge past ±4 was tried, nor past ±2 in a cell that differs from the clean one only by an O atom or an added H. r²SCAN relaxed the likeliest forms, and any that were built by rule, with the charge +1, 0 or −1 when bare and 0 with the passivant. In each charge that the passivated one held, it also relaxed any new form among the lowest two that another learned potential found from those forms and 32 or more distortions. HSE06 relaxed the lowest of them, and further starts. Each charge's lowest state was then solved again with a free spin and a search for lower electronic states. A charge counts only if it stays at the defect, and its periodic images are removed by this study's own solution of Komsa and Pasquarello's model for layered dielectrics. The single points are only of the charges that HSE06 holds. So small a cell can't show a shallow level. A layer's band edges are calculated apart, in the same functional on a k-mesh, and lined up by the potential at its inner atoms. They are the bulk material's, and lack a thin layer's confinement, though a monolayer's are those of the lone sheet. A crystal's have r²SCAN's shift from spin–orbit coupling, which nothing else has, and a glass's lie in the tails of its bands. No energy has vibrations or temperature.", "known_errors": "Against 10 measured activation energies of H₂'s reaction with dangling bonds and of the H's loss, with zero-point terms, HSE06 was 0.35 eV off on average (16% of their size). That missed our marks, but beat predicting no change between like cases. The others' mean misses were: HISS 0.36 eV (17%), r²SCAN 0.39 eV (18%). At the Si and Ge of a channel, its barriers counted from H₂ in the gas were on average 0.33 eV too low (21%), and its energies to free an H atom 0.48 eV too high (18%). Some of the measured barriers count from H₂ dissolved in the oxide, which could move that first error by 0.1 eV (6%) either way. Those are all in Si, SiGe, SiC or SiO₂, and no other material's, passivant's or step's energy was checked. r²SCAN's anharmonic X–H stretches were on average 2.6% from 12 measured ones, some of them on free surfaces. That failed our check, as it did no better between like cases than predicting no change. Against 10 measured levels of dangling bonds at Si and SiC under SiO₂, HSE06 was 0.58 eV off on average (28% of the gap). That failed our check, as it did no better between like cases than predicting no change. On Si its +1/0 levels were on average 0.31 eV too low (28%), and its 0/−1 levels 0.13 eV too high (12%). On SiC those of a C adatom over a second-layer C, which may not be the measured centre, were 2.01 eV too high (62%). Against 46 measured levels of main-group defects in bulk crystals, placed in the middle of such stacks' channels, HSE06 gave a value for 43, and was 0.13 eV off on average (7% of the gap). That missed our marks, but beat predicting no change between like cases. Against 24 measured levels of transition metals placed likewise, HSE06 was 0.18 eV off on average (13% of the gap). That passed our check. Against 9 measured levels in insulators, which are less surely assigned, HSE06 gave a value for 7, and was 0.54 eV off on average (8% of the insulator's calculated gap), mostly too low. That missed our marks, but beat predicting no change between like cases. Against 36 measured valence offsets at insulators, HSE06 was 0.73 eV off on average (36% of their size), mostly too low. That missed our marks, but beat predicting no change between like cases. HSE06's isotropic hyperfine couplings were a median of 22% from 9 measured ones. That missed our marks, but beat predicting no change between like cases. A 4×4 k-mesh moved r²SCAN's formation energies of seven defects by up to 0.03 eV (about 1%) in a stack on Si that is 12 Å wide, and a Si vacancy's by 0.18 eV (about 5%) in one of 11 Å. The search for forms had one round unless the method says two, and it can miss a lower one, above all in a glass. After one round, a harder search put some charge over 0.1 eV lower in r²SCAN in 18 of 70 random defects, by 0.55 eV on average (19% of those formation energies) and up to 1.3. After two, a third round did so in 8 of 50 others, by 0.47 eV on average (23% of those formation energies) and up to 1.0. A state with fewer than two unpaired electrons had our DFT code's light search for lower electronic states, and its standard one lowered none of 180 such states. In 139 defects, VASP's r²SCAN levels on the same structures differed by 0.02 eV on average (0.8% of the first layer's HSE06 gap). In 73 cases drawn at random, a wider search from another seed found a passivated form over 0.1 eV lower in r²SCAN for 21, by up to 3.44 eV (74% of its binding energy). In 69 cases, VASP's r²SCAN binding energy on the same structures differed by 0.03 eV on average (0.5%).", "notes": ["The passivated site is the clean stack's own, which was built round this H.", "In each charge the search preferred forms in which the passivant stays as a cap on that atom. One with other bonds can be lower.", "The lone interstitial: In HSE06's charge +1 it brings the new bonds Si51–H291 and Si57–H291. In HSE06's charge −1 it brings the new bond Si33–H291.", "Bare: At a level outside the gap of Si, one of the two charges would in time give its carrier to those bands. It stays at the defect here, since this thin cell's gap is wider or its own atoms hold it.", "With the passivant: No other charge was run, as no form had an orbital at the defect that could take one in that range. This cell can't show a shallow level.", "With the passivant: The defect may have further levels in its own layer's wider gap, since a charge whose orbital lies in the bands of Si can't be kept on it here."], "conventions": "Edges, levels and orbitals count from each functional's own valence edge of Si, where that layer comes nearest to the bare defect, though a lone interstitial inside that layer counts from the edge at its own place. A built-in field makes that edge vary with depth, which moves any energy that changes the charge. A binding energy is what it takes to remove the passivant, and a reaction energy is negative where passivation gives energy off. An energy at an edge or at mid-gap has the Fermi level there in Si, and each defect in its lowest held charge. Atoms keep their numbers in the clean stack, added ones follow those, and z runs across the layers. Each near atom is at its periodic image nearest the defect, so a bond may cross the cell's edge. An IAO charge is an atom's charge in our DFT code's intrinsic atomic orbitals.", "band_edges_eV": {"HSE06": {"Si": {"valence": 0.0, "conduction": 1.13}, "amorphous HfO₂": {"valence": -3.56, "conduction": 2.0}, "amorphous SiO₂": {"valence": -3.81, "conduction": 3.66}}, "HISS": {"Si": {"valence": 0.0, "conduction": 1.41}, "amorphous HfO₂": {"valence": -3.96, "conduction": 2.39}, "amorphous SiO₂": {"valence": -4.33, "conduction": 4.21}}, "TASK": {"Si": {"valence": 0.0, "conduction": 1.0}, "amorphous HfO₂": {"valence": -3.31, "conduction": 2.01}, "amorphous SiO₂": {"valence": -3.6, "conduction": 4.89}}, "r²SCAN": {"Si": {"valence": 0.0, "conduction": 0.76}, "amorphous HfO₂": {"valence": -2.96, "conduction": 1.49}, "amorphous SiO₂": {"valence": -3.19, "conduction": 3.17}}, "G₀W₀ from HSE06, in the bulk crystal, on HSE06's scale, with no like correction to the defect's levels": {"known_error": "G₀W₀'s edges aren't shown to be better than the hybrids'. It has no vertex terms or vibrations, its gap of Si is 1.41 eV, or 26% over the 1.12 measured at room temperature, and a start from r²SCAN made seven crystals' gaps 6 to 15% narrower.", "Si": {"valence": -0.55, "conduction": 0.86}}}, "binding_energy_eV": {"against a free H atom": {"with both in charge 0": {"HSE06": 3.65, "HISS": 3.71, "r²SCAN": 3.66}, "at the valence edge": {"HSE06": 3.37, "HISS": 3.32, "r²SCAN": 3.66}, "at mid-gap": {"HSE06": 3.65, "HISS": 3.71, "r²SCAN": 3.66}, "at the conduction edge": {"HSE06": 3.65, "HISS": 3.71, "r²SCAN": 3.66}}, "against interstitial H, as found at one place 6.5 Å into the Si": {"at the valence edge, where HSE06 gives that the charge +1": {"HSE06": 1.94, "r²SCAN": 2.36}, "at mid-gap, where HSE06 gives that the charge +1": {"HSE06": 2.78, "r²SCAN": 2.74}, "at the conduction edge, where HSE06 gives that the charge −1": {"HSE06": 2.64, "r²SCAN": 2.71}}}, "reaction_energy_at_mid-gap_eV": {"exchanging atoms with H₂ molecules": {"HSE06": -1.38, "HISS": -1.45, "r²SCAN": -1.33}}, "effect on the gap of Si": {"bare, it has a deep level in the gap; with the passivant, it is neutral across the gap": ["HSE06", "HISS"], "bare, it is neutral across the gap; with the passivant, it is neutral across the gap": ["r²SCAN"]}, "lowest_held_charges_as_the_Fermi_level_rises_through_that_gap": {"bare": {"HSE06": ["+1", "0"], "HISS": ["+1", "0"], "TASK": ["0", "−1"], "r²SCAN": ["0"]}, "passivated": {"HSE06": ["0"], "HISS": ["0"], "r²SCAN": ["0"]}}, "charge_transition_levels_eV": {"bare": {"+1/0": {"HSE06": 0.27, "HISS": 0.39, "TASK": -0.16, "r²SCAN": 0.0}, "0/−1": {"HSE06": 1.13, "HISS": 1.49, "TASK": 0.88, "r²SCAN": 0.83}}, "passivated": "No deep level was found."}, "agreement_of_the_functionals": {"spread_of_the_binding_energy_at_mid-gap": "0.06 eV, or 2% of HSE06's binding energy", "all_give_the_reaction_with_the_elements_one_sign": true, "all_give_one_effect_on_the_gap": false}, "bare_at_mid-gap_in_HSE06": [{"charge": "0", "net_spin_moment_mu_B": 1, "atoms": [{"atom": "Si6", "bonds_angstrom": {"O109": 1.649, "Si9": 2.337, "Si16": 2.343}, "bond_angles_degrees": [106.3, 107.1, 112.5], "iao_charge": 0.53, "iao_charge_in_the_clean_stack": 0.7}], "largest_move_of_a_host_atom_angstrom": {"within 5 Å": 0.03, "beyond": 0.01}, "hirshfeld_spins": {"Si6": 0.59}, "hyperfine_couplings_MHz": [{"atom": "Si6", "isotope": "Si-29", "isotropic": -458.9, "principal_values": [-589.6, -395.0, -392.0]}, {"atom": "Si9", "isotope": "Si-29", "isotropic": -35.8, "principal_values": [-50.8, -29.3, -27.5]}, {"atom": "O109", "isotope": "O-17", "isotropic": -34.1, "principal_values": [-49.6, -26.7, -25.9]}, {"atom": "Si16", "isotope": "Si-29", "isotropic": -35.8, "principal_values": [-48.5, -30.5, -28.6]}], "localised_orbitals": [{"eV": -0.17, "spin": "up", "filling": 1.0, "share_on_the_near_atoms": 0.73, "largest_shares": {"Si6": 0.4, "Si9": 0.07, "Si16": 0.07}}, {"eV": 1.57, "spin": "down", "filling": 0.0, "share_on_the_near_atoms": 0.42, "largest_shares": {"Si6": 0.2, "Si9": 0.05, "Si16": 0.04}}], "included_correction_for_periodic_images_eV": 0.0}], "passivated_in_HSE06": [{"charge": "0", "net_spin_moment_mu_B": 0, "atoms": [{"atom": "Si6", "bonds_angstrom": {"H116": 1.485, "O109": 1.646, "Si9": 2.34, "Si16": 2.347}, "bond_angles_degrees": [106.6, 107.2, 107.8, 111.2, 111.4, 112.4], "iao_charge": 0.7, "iao_charge_in_the_clean_stack": 0.7}, {"atom": "H116", "bonds_angstrom": {"Si6": 1.485}, "iao_charge": -0.11, "iao_charge_in_the_clean_stack": -0.11}], "distances_across_the_defect_angstrom": {"Si6–H116": 1.49}, "largest_move_of_a_host_atom_angstrom": {"within 5 Å": 0.0, "beyond": 0.0}, "included_correction_for_periodic_images_eV": 0.0, "near_atoms_angstrom": {"H116": [-0.33, -0.27, -0.61], "Si6": [0.33, 0.27, 0.61], "O109": [1.44, 1.38, 0.13], "Si16": [-1.22, 1.39, 1.98], "Si9": [1.49, -1.37, 1.81], "Si3": [2.48, 2.52, 0.67], "O158": [0.72, -0.94, -3.49], "O117": [-2.94, 2.24, -0.66], "O194": [-1.27, 0.66, -3.56], "Si7": [-2.38, 2.95, 0.69], "Si1": [3.22, -2.42, 0.54], "Si263": [0.26, 0.52, -4.1], "Si22": [0.09, -2.7, 3.16], "Si21": [-2.61, 0.02, 3.27], "O115": [-2.85, -2.97, -0.89], "Si17": [2.8, 0.01, 3.28], "O178": [-3.2, -1.14, -2.7], "Si24": [0.09, 2.8, 3.34], "Si183": [-2.4, -0.47, -3.91]}}], "hydrogen's_vibrations_in_r²SCAN": {"charge": "0", "stretches_with_only_that_bond's_atoms_moving_per_cm": [{"bond": "Si6–H116", "length_angstrom": 1.487, "with_H": {"harmonic": 2185, "anharmonic_fundamental": 2116}, "with_D": {"harmonic": 1572, "anharmonic_fundamental": 1536}}], "harmonic_modes_of_its_H_with_all_other_atoms_held_per_cm": [643, 747, 2151], "their_zero_point_energy_eV": {"H": 0.219, "D": 0.155}}, "run_times": ["r²SCAN relaxation in our DFT code, 7 runs (289 to 290 atoms): 140 to 343 s each on 16 vCPUs (AMD EPYC).", "search of the defect's forms with the learned potential PET-MAD, 4 runs (289 to 291 atoms): 200 to 662 s each on 16 vCPUs (AMD EPYC).", "r²SCAN single point with a search for lower states in our DFT code, 4 runs (289 to 290 atoms): 177 to 361 s each on 32 vCPUs (AMD EPYC).", "r²SCAN rough single points on the proposed forms in our DFT code, 6 runs (289 to 291 atoms): 128 to 258 s each on 16 vCPUs (AMD EPYC, AMD EPYC 9755, Intel Xeon, Intel Xeon 6975P-C).", "HSE06 relaxation in our DFT code, 4 runs (289 to 290 atoms): 356 to 755 s each on 32 vCPUs (AMD EPYC).", "HSE06 single point with a search for lower states in our DFT code, 3 runs (289 to 290 atoms): 62 to 77 s each on one H200.", "HSE06 single point with a search for lower states in our DFT code, 5 runs (289 to 291 atoms): 72 to 100 s each on one H100.", "HISS single point with a search for lower states in our DFT code, 4 runs (289 to 290 atoms): 93 to 99 s each on one H200.", "TASK single point with a search for lower states in our DFT code, 4 runs (289 to 290 atoms): 187 to 525 s each on 32 vCPUs (AMD EPYC).", "r²SCAN relaxation in our DFT code, 34 runs (290 to 291 atoms): 12 to 46 s each on one H100.", "relaxations with a learned potential, and not DFT, 7 runs (290 to 291 atoms): 3 to 13 s each on one shared H100.", "r²SCAN single point with a search for lower states in our DFT code, 4 runs (290 to 291 atoms): 20 to 26 s each on one H100.", "HSE06 relaxation in our DFT code, 7 runs (290 to 291 atoms): 21 to 45 s each on one H100.", "HISS single point with a search for lower states in our DFT code (290 atoms): 94 s on one H100.", "r²SCAN displacements of hydrogen in our DFT code (290 atoms): 1,160 s on 16 vCPUs (Intel Xeon 6975P-C)."]}